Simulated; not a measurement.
{"formula": "Ga2VMoO6", "space_group": "C2/c", "property": "orbital make-up of the electronic states", "method": {"name": "r²SCAN+U (U = 1 eV on V and 2.7 eV on Mo), with Löwdin's projections of the states", "program": "our DFT code", "known_error": "In our tests on eleven compounds of Cr to Ni, VASP's U, which acts on other orbitals than our DFT code's, gave the d states 1 to 9 points more of the valence edge, in one made the lowest empty state another band's, and moved the d states' centre up by up to 0.4 eV and the anion's p down by up to 0.6 in the five where those were compared, while another choice of orbitals often changes a share by 10 to 60% of itself."}, "notes": ["Our DFT code projects the states on free atoms' orbitals, made orthogonal by Löwdin's method, and our own script averages over energy, so counts and shares are approximate.", "A shell's centre is the mean energy of the middle 80% of its filled states, over all its element's atoms, and its marks are the means around their 10% and 90% points. Its count includes its share of the bonds, so a formally empty shell has one too.", "What a shell has below the lowest energy that is counted, as in the 2s bands of N, O and F, is left out, so its count can be short.", "Energies are from the valence-band top, and states are counted down to −12 eV, or −17 for Ga 4s. A shell may have gaps between its marks, so its centre is a mean and needn't be a level. Weight in a distant band can pull a mark far out, and the centre too.", "The U lowers the filled states of the shell that it acts on and raises the empty ones, so these figures depend on its size.", "The shares of the highest filled and the lowest empty state are means over any states that are degenerate with them. Those within 0.3 eV can differ, since a flatter band nearby can outweigh that state.", "The rest of the states lies in shells that aren't named, such as most elements' outer s, or in no orbital, as between the atoms. Most metals' empty p shells aren't projected on, so their neighbours' counts and shares take in part of that weight.", "The remaining notes are on the crystal's structure and ground state.", "The gap in r²SCAN+U may be too narrow, but a U on Mo or W can also open a gap in a crystal that is really a metal.", "r²SCAN+U can choose the wrong magnetic order, or give one to a crystal that really has none."], "caution": "The crystal's structure or ground state is in some doubt; see the notes after the results.", "structure": {"cell": {"a": 10.838, "b": 8.887, "c": 5.553, "beta": 112.55}, "sites": [["Ga", "8f", 0.2086, 0.0864, 0.1925], ["V", "4e", 0, 0.4018, 0.25], ["Mo", "4e", 0, 0.7623, 0.25], ["O", "8f", 0.1074, 0.2574, 0.1627], ["O", "8f", 0.1066, 0.4184, 0.6642], ["O", "8f", 0.1497, 0.0679, 0.8332]], "relaxed_in": "r²SCAN+U (U = 1 eV on V and 2.7 eV on Mo)", "starting_structure": "a calculated one from the Alexandria database"}, "values": {"filled_shells": {"Ga 4s": {"electrons_per_atom": 0.5, "centre_eV": -7.09, "lower_mark_eV": -7.9, "upper_mark_eV": -3.9}, "Ga 4p": {"electrons_per_atom": 0.7, "centre_eV": -4.98, "lower_mark_eV": -6.4, "upper_mark_eV": -3.0}, "V 3d": {"electrons_per_atom": 3.1, "centre_eV": -1.98, "lower_mark_eV": -5.5, "upper_mark_eV": -0.1}, "Mo 4d": {"electrons_per_atom": 4.0, "centre_eV": -2.61, "lower_mark_eV": -6.2, "upper_mark_eV": -0.3}, "O 2p": {"electrons_per_atom": 5.0, "centre_eV": -3.99, "lower_mark_eV": -6.4, "upper_mark_eV": -2.0}}, "shares_within_0.3_eV_of_the_valence_band_top_percent": {"V 3d": 53, "O 2p": 23, "Mo 4d": 21, "Ga 4p": 1, "Ga 4s": 1, "the rest": 2}, "shares_within_0.3_eV_of_the_conduction_band_bottom_percent": {"V 3d": 79, "O 2p": 14, "Mo 4d": 2, "Ga 4p": 2, "Ga 4s": 1, "the rest": 2}, "shares_of_the_highest_filled_state_percent": {"V 3d": 62, "O 2p": 24, "Mo 4d": 11, "the rest": 2}, "shares_of_the_lowest_empty_state_percent": {"V 3d": 79, "O 2p": 14, "Ga 4p": 2, "Mo 4d": 2, "Ga 4s": 1, "the rest": 2}}, "ground_state": {"method": "r²SCAN+U", "program": "our DFT code", "energy_above_hull_meV_per_atom": 92, "magnetic_order": "antiferromagnetic", "kind_of_order_is_decided_in_this_method": false}, "notes_on_the_results": {"notes": ["The remaining notes are on the crystal's structure and ground state.", "In its magnetic order, a distortion strains the crystal by up to 0.4% and shifts atoms by up to 0.03 Å, which is averaged out in the structure that is given.", "The electrons with a U may settle in several states, and this is the lowest that a search found in this cell."]}, "run_times": {"this_property": ["Our DFT code, r²SCAN+U single point with density of states (40 atoms, 48 k-points, 432-point k-mesh for the density of states, spin-polarised): 7.5 min on 16 vCPUs (AMD EPYC)."]}}